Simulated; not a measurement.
{"formula": "SrRu3O9", "space_group": "P2_1/m", "property": "altermagnetism and spin splitting", "method": {"name": "r²SCAN", "program": "dft", "known_error": "Its classing of a given order agreed with a second analysis for all 137 antiferromagnets in our tests, so it is as sure as the calculated order and structure."}, "notes": ["These values belong to the calculated collinear order, which may well not be the real one, and another order would have others.", "The remaining notes are on the crystal's structure and ground state.", "A non-collinear magnetic order, of which none was calculated, may be lower.", "Without a U, r²SCAN can turn an insulating oxide or halide with moments into a metal.", "r²SCAN can give a metal moments that are too large, or that the real one lacks, and can choose the wrong order."], "caution": "The crystal's structure or ground state is in some doubt; see the notes after the results.", "values": {"is_altermagnet": false, "largest_spin_moment_within_a_sphere_μB": 1.02, "best_other_order_less_best_altermagnet_meV_per_magnetic_atom": -24}, "structure": {"cell": {"a": 5.444, "b": 7.406, "c": 7.882, "beta": 94}, "sites": [["Sr", "2e", 0.0367, 0.25, 0.4384], ["Ru", "2a", 0, 0, 0], ["Ru", "4f", 0.4672, 0.0019, 0.6951], ["O", "2e", 0.0685, 0.25, 0.99], ["O", "2e", 0.3815, 0.25, 0.6828], ["O", "2e", 0.4478, 0.25, 0.301], ["O", "4f", 0.1646, 0.5472, 0.7913], ["O", "4f", 0.2829, 0.5361, 0.4736], ["O", "4f", 0.3012, 0.5372, 0.1244]], "relaxed_in": "r²SCAN", "starting_structure": "a calculated one from the Alexandria database"}, "ground_state": {"method": "r²SCAN", "program": "dft", "energy_above_hull_meV_per_atom": 53, "magnetic_order": "antiferromagnetic"}, "notes_on_the_results": {"notes": ["In the calculated order, spins are opposed in all of the Ru2–Ru2 pairs at 3.12 Å and in all of the Ru1–Ru2 pairs at 3.62 Å. An element's sites are numbered as they come in the structure. The real crystal's pattern can be another.", "It isn't an altermagnet, since a translation takes one spin's atoms to the other's, which makes the two spins' bands the same at every k-point. Of the orders that were searched, the best altermagnet lies 24 meV per Ru higher. That compares the best order of each sort on the structure and k-points of the search's rougher runs, and so leaves out what each gains by relaxing.", "The remaining notes are on the crystal's structure and ground state.", "The ground state leaves out spin–orbit coupling, which is strong on Ru, and can change or remove the moments, and with them the order and any gap."]}}